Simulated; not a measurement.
{"formula": "InGeMoO6", "space_group": "P4_2nm", "property": "dielectric response", "method": {"name": "r²SCAN+U (U = 2.7 eV on Mo) finite displacements for the vibrations and the Born charges, by forces and Berry phases, and HSE06 perturbation theory for the electronic permittivity, at 0 K, in its magnetic order", "program": "dft", "known_error": "In our tests of this method on magnetic insulators in which HSE06 gave a value, most of them with a U, the electronic permittivity was typically 5% from the measured one (12 crystals, whose mean errors reached 10%), and the static one typically 7% (15, many measured at room temperature, whose mean errors reached 21%), but no tested crystal had a moment on a 4d or 5d metal."}, "notes": ["Perturbation theory here doesn't take r²SCAN with spin, so the electronic permittivity is HSE06's, on the same structure.", "The indices and the reflectance, at normal incidence, hold well below the gap and above the vibrations, and the polarisability is by Clausius and Mossotti's relation. A single permittivity is a mean over directions, and the single index and the reflectance follow from the mean electronic permittivity. The principal indices are listed lowest first, and the birefringence is their spread.", "Tensors have x along a and y in the plane of a and b, and a Born tensor is that of the atom at its site's listed position, with a row for each direction of the field. An element's sites are numbered in the structure's order.", "The listed frequencies are harmonic, at Γ and transverse, with each degenerate set given once. Stability away from Γ wasn't calculated.", "The static permittivity is for a cell that keeps its shape, so it leaves out any part from a piezoelectric strain.", "The remaining notes are on the crystal's structure and ground state.", "The gap in r²SCAN+U may be too narrow, but a U on Mo or W can also open a gap in a crystal that is really a metal.", "r²SCAN+U can choose the wrong magnetic order, or give one to a crystal that really has none.", "A U can give moments to a compound with one d electron that really has none, as it does the metal SrVO₃, and VO₂, whose ions really pair."], "structure": {"cell": {"a": 4.61, "c": 9.335}, "sites": [["In", "2a", 0, 0, 0], ["Ge", "2a", 0, 0, 0.3349], ["Mo", "2a", 0, 0, 0.666], ["O", "4c", 0.1802, 0.1802, 0.4969], ["O", "4c", 0.2055, 0.2055, 0.1849], ["O", "4c", 0.213, 0.213, 0.8251]], "relaxed_in": "r²SCAN+U (U = 2.7 eV on Mo)", "starting_structure": "a calculated one from the Alexandria database"}, "values": {"static_permittivity": 31.1, "electronic_permittivity": 5.12, "ionic_permittivity": 26.0, "refractive_index": 2.26, "principal_refractive_indices": [2.223, 2.223, 2.337], "birefringence": 0.113, "reflectance_below_the_gap": 0.15, "electronic_polarisability_Å3_per_formula_unit": 13.7, "static_permittivity_tensor": [[37.7, 0, 0], [0, 37.7, 0], [0, 0, 17.8]], "electronic_permittivity_tensor": [[4.94, 0, 0], [0, 4.94, 0], [0, 0, 5.46]], "born_charges_e": [{"site": "In", "mean": 3.66, "tensor": [[3.62, -0.18, 0], [-0.18, 3.62, 0], [0, 0, 3.75]]}, {"site": "Ge", "mean": 4.87, "tensor": [[4.81, -0.29, 0], [-0.29, 4.81, 0], [0, 0, 4.98]]}, {"site": "Mo", "mean": 6.71, "tensor": [[6.64, -1.44, 0], [-1.44, 6.64, 0], [0, 0, 6.84]]}, {"site": "O1", "mean": -2.38, "tensor": [[-2.01, -0.6, 0.59], [-0.6, -2.01, 0.59], [0.61, 0.61, -3.12]]}, {"site": "O2", "mean": -2.78, "tensor": [[-3.22, -1.84, 0.29], [-1.84, -3.22, 0.29], [0.18, 0.18, -1.88]]}, {"site": "O3", "mean": -2.47, "tensor": [[-2.31, -0.86, -0.65], [-0.86, -2.31, -0.65], [-0.74, -0.74, -2.78]]}], "infrared_active_frequencies_cm-1": [100, 121, 177, 225, 246, 273, 300, 319, 322, 331, 391, 445, 471, 488, 512, 513, 544, 600, 613, 640, 742, 790], "permittivity_that_each_adds": [2.28, 2.09, 9.48, 3.7, 0.15, 0.72, 0.16, 1.35, 0.1, 0.13, 3.75, 0.02, 0.59, 0.12, 0.39, 0.02, 0.03, 0.03, 0.72, 0.11, 0.02, 0.0], "other_optical_frequencies_cm-1": [139, 139, 208, 241, 259, 280, 334, 426, 444, 504, 545, 624, 655, 736, 817], "highest_polar_longitudinal_frequency_cm-1": 792}, "ground_state": {"method": "r²SCAN+U", "program": "dft", "energy_above_hull_meV_per_atom": 43, "magnetic_order": "antiferromagnetic"}, "notes_on_the_results": {"notes": ["Of the 26.0 that the ions add to the mean permittivity, 9.48 comes from the vibration at 177 cm⁻¹ (kinetic energy 58% O and 34% In), 3.75 from that at 391 cm⁻¹ (69% O and 22% Mo) and 3.70 from that at 225 cm⁻¹ (38% O, 26% In, 25% Ge and 10% Mo). The lowest vibration that adds 0.1 or more is at 100 cm⁻¹ (69% In and 25% Mo), and adds 2.28. The polar vibrations' mean frequency, weighted by what each adds and taken over inverse squares, is 179 cm⁻¹.", "The lowest optical vibration's kinetic energy is 69% In and 25% Mo, and the highest one's 100% O.", "For comparison, the crystal was relaxed again and calculated wholly in PBEsol, with a U of 4.38 eV on Mo. Its volume there is 0.2% larger. Its gap on the k-mesh is then 1.96 eV. That gives a mean electronic permittivity of 5.94 and a static one of 30.5, with the lowest vibration at 97 cm⁻¹. That relaxation, and any run in PBEsol with phonons or Berry phases, count in this record's times, but not in its values."]}, "run_times": {"this_property": ["r²SCAN+U finite-difference Γ-point phonons with their ground state (18 atoms, 64 k-points, spin-polarised): 5.4 min on 16 vCPUs (Intel Xeon).", "r²SCAN+U single point with Berry-phase polarisation, 22 runs (18 atoms, 147 k-points, spin-polarised): 9 to 67 s each on 16 vCPUs, summing to 8.9 min.", "HSE06 single point (18 atoms, 32 k-points, spin-polarised): 3.0 min on 16 vCPUs (Intel Xeon).", "HSE06 DFPT permittivity and Born charges with their ground state (18 atoms, 32 k-points, further k-points of its own for the field's response, spin-polarised): 7.5 min on 32 vCPUs (Intel Xeon).", "PBEsol+U single point, 5 runs (18 atoms, spin-polarised): from 14 s (32 k-points, light settings) to 41 s (192 k-points) on 4 vCPUs (Intel Xeon), summing to 1.9 min.", "PBEsol+U search for the lowest filling of the orbitals, 2 runs (18 atoms, 16 k-points, spin-polarised, light settings): 12 to 79 s each on 4 vCPUs (Intel Xeon).", "PBEsol+U relaxation (18 atoms, 75 k-points, spin-polarised, 6 steps): 38 s on 16 vCPUs (Intel Xeon).", "PBEsol+U single point with band energies, 3 runs (18 atoms, 192 k-points, spin-polarised): from 25 s (bands at 53 k-points) to 34 s (bands at 90 k-points) on 16 vCPUs (Intel Xeon), summing to 90 s.", "PBEsol+U DFPT Γ-point phonons, permittivity and Born charges with their ground state (18 atoms, 64 k-points, further k-points of its own for the field's response, spin-polarised): 2.5 min on 16 vCPUs (Intel Xeon).", "Together these used 10 vCPU-hours."]}}